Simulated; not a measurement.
{"formula": "BaAgIn2", "space_group": "Cmcm", "property": "Bader charges", "method": {"name": "r²SCAN, with Bader's analysis of the density", "program": "our DFT code", "known_error": "In our tests on over 100 crystals, our DFT code's and VASP's mean charges of an element differed by 0.01 e in the median, and by about 0.3 e at most, in perchlorates, where our DFT code's match a calculation with all the electrons."}, "notes": ["A Bader charge is not an oxidation state: in a salt it's usually smaller, and in an alloy it also counts how the atoms share the space.", "Our own script averages the atoms' charges, and gives any maximum of the density on a bond between two like atoms of a non-metal or metalloid to those atoms.", "Electrons between the atoms, as in an electride, count as an atom's unless the density has a maximum there."], "structure": {"cell": {"a": 4.606, "b": 12.651, "c": 8.064}, "sites": [["Ba", "4c", 0, 0.0481, 0.25], ["Ag", "4c", 0, 0.7715, 0.25], ["In", "8f", 0, 0.3359, 0.0584]], "relaxed_in": "r²SCAN", "starting_structure": "a calculated one from the Alexandria database"}, "values": {"mean_charges_e": {"Ba": 1.24, "Ag": -0.69, "In": -0.27}, "mean_basin_volumes_Å3": {"Ba": 30.2, "Ag": 25.0, "In": 31.1}}, "ground_state": {"method": "r²SCAN", "program": "our DFT code", "energy_above_hull_meV_per_atom": 46, "magnetic_order": "none"}, "notes_on_the_results": {"notes": ["The remaining notes are on the crystal's structure and ground state.", "The crystal's relaxation began in space group P2_1/m with 8 atoms in the primitive cell, and ended within 0.03 Å of the higher symmetry of space group Cmcm."]}, "run_times": {"this_property": ["Our DFT code, r²SCAN single point with Bader charges (8 atoms, 384 k-points): 30 s on 4 vCPUs (AMD EPYC)."]}}